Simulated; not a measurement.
{"step": "Si–H + H in a bond of the channel → bare Si + H₂, in a cell of charge +1", "site": "a dangling bond on Si, backed by two O and one Si", "place": "0.9 Å into the amorphous SiO₂ from interface 1, Si(001) under SiO₂", "stack": "SiO₂ on Si(001) (model 2)", "series": ["H that takes the H off one passivated site (at H134, a dangling bond on Si, backed by two O and one Si) in a stack of SiO₂ on Si(001) (model 2), by that H", "the step X–H + H in a bond of the channel → bare X + H₂, in a cell of charge +1 (X is the site's own atom), at the dangling bonds in a stack of SiO₂ on Si(001) (model 2)"], "model": "The clean cell has 257 atoms and is 12.2 × 12.2 Å in the plane. It repeats 18 Å of Si and 12 Å of amorphous SiO₂, with no vacuum. In the plane the Si has r²SCAN's lattice constant (a = 5.444 Å). The film is one small, fully bonded network of about 2.2 g/cm³, which stands in for the glass. The channel's atoms with one, two and three bonds to O number 5, 4 and 3 at interface 1, and 3, 4 and 5 at interface 2. The cell is one of 48 networks that were annealed by switching bonds under a model of springs, with six H atoms on chosen sorts of site. The learned potential PET-MAD relaxed the lowest, and r²SCAN chose among eight for a low energy, a clean gap, a small field in the channel and a usual density. The cell was aged until 47 anneals and pushes with PET-MAD proposed nothing that r²SCAN put 0.01 eV lower. r²SCAN then relaxed its atoms and its period. A real interface has many local structures, and this is only one.", "method": "Plane-wave PAW DFT in our DFT code, with waves that fade out about a cutoff of 510 eV and end at 561, the one k-point (¼, ¼, ¼) and 0.01 eV of Gaussian smearing. A model of springs sketched routes for this step, with its possible partners and the sides from which they meet. PET-MAD and another learned potential followed those, and proposed 2 routes. The meta-GGA r²SCAN took a single point at each one's top, and relaxed the ends of each, with all atoms free in a fixed lattice. It ran a climbing-image nudged elastic band of five inner images on 1 of them. The screened hybrid HSE06 then relaxed that route's ends and band again. The values in the double range-separated hybrid HISS are single points on HSE06's structures. A charge's periodic images are removed by this study's own solution of Komsa and Pasquarello's model for layered dielectrics. A band edge is the bulk's in the same functional, lined up by the potential in its layer. Every functional's start, top and end were solved with a search for lower electronic states. This is one step at one site of one model, and another mechanism can be lower. The energies have no vibrations, tunnelling or temperature.", "known_errors": "Against 10 measured activation energies of H₂'s reaction with dangling bonds and of the H's loss, with zero-point terms, HSE06 was 0.35 eV off on average (16% of their size). That missed our marks, but beat predicting no change between like cases. The others' mean misses were: HISS 0.36 eV (17%), r²SCAN 0.39 eV (18%). At the Si and Ge of a channel, its barriers counted from H₂ in the gas were on average 0.33 eV too low (21%), and its energies to free an H atom 0.48 eV too high (18%). Some of the measured barriers count from H₂ dissolved in the oxide, which could move that first error by 0.1 eV (6%) either way. Those are all in Si, SiGe, SiC or SiO₂, and no other material's, passivant's or step's energy was checked. This stack's HSE06 barrier for holes from Si into amorphous SiO₂, as a mean over its interfaces, is 0.73 eV (16%) under the median of 4 laboratories' measurements. This stack's HSE06 barrier for electrons from the valence edge of Si into amorphous SiO₂, as a mean over its interfaces, is 0.51 eV (12%) under the median of 2 laboratories' measurements. In 162 cases drawn at random, a wider search from another seed found a top over 0.1 eV lower in r²SCAN for 11, by up to 1.05 eV (65% of its barrier). In 124 cases, VASP's r²SCAN barrier on the same structures differed by 0.01 eV on average (0.9%). A site alone was relaxed once from the clean stack's structure, with no search for lower forms. ", "notes": ["In HSE06 and r²SCAN the step between the relaxed ends differs from its name, as Si120–O256 also breaks and Si133–O256 also forms.", "In HSE06, HISS and r²SCAN the end has two holes in the stack's own bands, or on atoms further from the site. Its energy then may depend on this thin cell, so no barrier or reaction energy uses it."], "conventions": "The reaction energy is the end's less the start's. Each is this route's own local minimum, with the reactants or the products side by side, and their lowest form can lie well under it. Atoms keep their numbers in the clean stack, but for added ones and the site's own H, which follow those, and z runs across the layers. Each near atom is given in one periodic image, so a bond may cross the cell's edge. An IAO charge is an atom's charge in our DFT code's intrinsic atomic orbitals. This thin cell's gap is wider than the bulk's, so it can hold a carrier on atoms that it would leave in a thick layer.", "bonds_in_HSE06": {"broken": ["Si120–O256", "Si126–H259", "Si133–H258", "Si146–H259"], "formed": ["Si126–Si146", "Si133–O256", "H258–H259"]}, "barrier_eV": {"HSE06": 1.4, "HISS": 1.6, "r²SCAN": 1.36}, "eV over the neutral dangling bond alone, H₂ in the gas and a hole at the valence edge of Si": {"start": {"HSE06": -0.71, "HISS": -0.99, "r²SCAN": -0.46}, "top": {"HSE06": 0.69, "HISS": 0.61, "r²SCAN": 0.91}}, "agreement_of_the_functionals": {"spread_of_the_barrier": "0.24 eV, or 17% of HSE06's barrier"}, "paths": {"HSE06": {"distance_along_it_angstrom": [0.0, 0.88, 1.7, 2.94, 4.2, 5.49, 6.21], "uncorrected_energy_eV": [0.0, 0.2, 1.4, -0.06, -0.64, -0.91, -0.96], "lengths_angstrom": {"Si120–O256": [1.71, 1.71, 1.71, 1.91, 2.01, 2.96, 3.19], "Si126–Si146": [3.06, 2.91, 2.58, 2.37, 2.35, 2.34, 2.34], "Si126–H259": [1.65, 1.64, 1.95, 2.55, 3.38, 3.98, 4.38], "Si133–O256": [3.34, 3.23, 3.01, 1.93, 1.77, 1.66, 1.66], "Si133–H258": [1.48, 1.48, 1.63, 2.5, 3.05, 3.62, 4.0], "Si146–H259": [1.54, 1.54, 1.85, 2.36, 2.91, 3.42, 3.78], "H258–H259": [2.49, 1.96, 1.05, 0.74, 0.74, 0.75, 0.74]}}, "r²SCAN": {"distance_along_it_angstrom": [0.0, 0.78, 1.74, 2.86, 3.99, 5.32, 6.26], "uncorrected_energy_eV": [0.0, 0.11, 1.36, 0.02, -0.62, -0.99, -1.03], "lengths_angstrom": {"Si120–O256": [1.71, 1.71, 1.72, 1.9, 2.12, 3.11, 3.15], "Si126–Si146": [3.06, 2.97, 2.56, 2.37, 2.35, 2.34, 2.34], "Si126–H259": [1.65, 1.63, 1.95, 2.5, 3.21, 3.8, 4.29], "Si133–O256": [3.31, 3.22, 2.98, 1.99, 1.76, 1.66, 1.66], "Si133–H258": [1.48, 1.48, 1.63, 2.49, 2.98, 3.53, 3.89], "Si146–H259": [1.54, 1.54, 1.85, 2.33, 2.78, 3.21, 3.73], "H258–H259": [2.48, 2.11, 1.06, 0.74, 0.74, 0.74, 0.74]}}}, "hydrogen's_vibrations_in_r²SCAN": {"moving_atoms_with_all_others_held": ["H258", "H259"], "harmonic_modes_per_cm": {"start": [689, 805, 828, 908, 2129, 2203], "top": ["959i", 560, 1007, 1110, 1288, 1702], "end": [62, 133, 159, 197, 229, 4396]}, "zero_point_energy_to_add_eV": {"barrier": {"H": -0.117, "D": -0.083}, "reverse_barrier": {"H": 0.031, "D": 0.022}, "reaction_energy": {"H": -0.148, "D": -0.105}}}, "rates": {"about": "Estimates as (kT/h) exp(−barrier/kT), with any zero-point term above, and with no entropy or tunnelling. They are for atoms that already lie as at that end, so the supply of a reactant isn't in them. A barrier under 0.15 eV has none, nor has a path with no top between its ends, or an end that is held or that lies over a dip. The isotope ratio is from the harmonic partition functions of the modes above. An error of 0.1 eV is a factor of 18 at 125 °C, and of 6 at 400 °C.", "forward at 125 °C": {"log10_per_second": {"HSE06": -3.3, "HISS": -5.9, "r²SCAN": -2.8}, "spread_in_decades": 3.1, "rate_over_that_with_D_for_every_moving_H": 2.9}, "forward at 400 °C": {"log10_per_second": {"HSE06": 3.5, "HISS": 2.0, "r²SCAN": 3.8}, "spread_in_decades": 1.8, "rate_over_that_with_D_for_every_moving_H": 2.0}}, "electrons_in_HSE06": {"gap of Si, eV": 1.13, "start": {"iao_charges": {"H258": -0.15, "H259": -0.2, "Si133": 1.21, "Si126": 0.14, "Si146": 1.73}, "localised orbitals over the valence edge of Si": [{"eV": 1.09, "spin": "both", "filling": 0.0, "largest_shares": {"Si126": 0.17, "H259": 0.05, "O256": 0.04, "Si107": 0.04}}]}, "top": {"iao_charges": {"H258": -0.08, "H259": 0.07, "Si133": 1.26, "Si126": -0.04, "Si146": 1.53}}, "end": {"iao_charges": {"H258": 0.02, "H259": -0.02, "Si133": 1.48, "Si126": -0.19, "Si146": 1.49}}}, "ends_in_HSE06": {"start": [{"atom": "H258", "bonds_angstrom": {"Si133": 1.477}}, {"atom": "H259", "bonds_angstrom": {"Si146": 1.54, "Si126": 1.65}, "bond_angles_degrees": [147.0]}, {"atom": "Si133", "bonds_angstrom": {"H258": 1.477, "O234": 1.623, "O215": 1.633, "Si126": 2.475}, "bond_angles_degrees": [101.2, 106.9, 108.3, 111.3, 113.2, 115.0]}, {"atom": "Si126", "bonds_angstrom": {"H259": 1.65, "Si116": 2.397, "Si117": 2.431, "Si133": 2.475}, "bond_angles_degrees": [78.1, 90.7, 111.6, 113.9, 123.2, 124.0]}, {"atom": "Si146", "bonds_angstrom": {"H259": 1.54, "O209": 1.575, "O220": 1.581, "O244": 1.585}, "bond_angles_degrees": [100.7, 103.4, 103.5, 114.0, 115.4, 116.7]}], "end": [{"atom": "H258", "bonds_angstrom": {"H259": 0.745}}, {"atom": "H259", "bonds_angstrom": {"H258": 0.745}}, {"atom": "Si133", "bonds_angstrom": {"O234": 1.627, "O215": 1.641, "O256": 1.655, "Si126": 2.422}, "bond_angles_degrees": [105.7, 108.0, 108.9, 109.2, 112.3, 112.6]}, {"atom": "Si126", "bonds_angstrom": {"Si146": 2.343, "Si116": 2.375, "Si133": 2.422, "Si117": 2.433}, "bond_angles_degrees": [103.7, 106.1, 107.0, 107.6, 115.4, 116.1]}, {"atom": "Si146", "bonds_angstrom": {"O209": 1.616, "O244": 1.617, "O220": 1.619, "Si126": 2.343}, "bond_angles_degrees": [104.8, 107.3, 109.2, 109.8, 109.9, 115.5]}]}, "near_atoms_in_HSE06_angstrom": {"start": {"H259": [-0.61, 0.59, -0.87], "H258": [0.42, -0.64, 1.02], "Si146": [-0.77, 1.92, -0.11], "Si133": [0.66, -1.62, -0.06], "Si126": [0.17, -0.24, -2.06], "O244": [0.33, 1.82, 1.03], "O220": [-2.27, 1.81, 0.37], "O234": [-0.39, -2.83, 0.16], "O215": [2.2, -2.14, 0.06], "O211": [3.19, 0.21, -0.15], "O209": [-0.53, 3.01, -1.23], "Si140": [1.45, 2.76, 1.75], "Si162": [-3.13, 1.45, 1.71], "Si116": [-1.86, -0.43, -3.31], "Si153": [3.59, -1.3, 0.19], "Si117": [1.84, 1.07, -3.25], "O197": [-2.21, 1.78, 2.97], "Si9": [-1.31, -3.56, 1.31], "O243": [-2.58, -2.61, 1.63], "H141": [1.3, 2.65, 3.2], "O256": [1.16, -3.25, -2.93], "O224": [1.2, 4.24, 1.17], "O246": [-0.4, -3.94, 2.6], "Si155": [-1.11, 4.22, -2.19], "Si115": [-0.33, -3.76, -3.57], "Si120": [2.72, -2.84, -3.5], "Si107": [2.45, -0.8, -4.68], "Si105": [-1.18, -2.03, -4.9], "O250": [1.49, 0.71, 5.47], "O203": [-0.4, -1.05, 5.65]}, "top, those over 0.1 Å from the start": {"H259": [0.0, 0.0, 0.0], "H258": [0.29, -0.61, 0.81], "Si146": [-0.71, 1.69, -0.21], "Si133": [0.65, -1.74, -0.31], "Si126": [0.08, -0.04, -1.95], "O220": [-2.21, 1.49, 0.3], "O209": [-0.62, 2.87, -1.28], "Si162": [-3.1, 1.33, 1.65]}, "end, those over 0.1 Å from the start": {"H259": [0.75, -0.63, 2.42], "H258": [0.78, -1.2, 2.9], "Si146": [-0.67, 1.58, -0.3], "Si133": [0.65, -2.18, -0.98], "Si126": [0.07, 0.0, -1.86], "O244": [0.38, 1.68, 0.93], "O220": [-2.16, 1.34, 0.29], "O234": [-0.4, -2.69, 0.15], "O215": [2.17, -2.22, -0.36], "O211": [3.07, 0.19, -0.09], "O209": [-0.69, 2.98, -1.1], "Si140": [1.4, 2.65, 1.71], "Si162": [-3.06, 1.28, 1.63], "Si116": [-1.81, -0.33, -3.26], "Si153": [3.49, -1.35, 0.03], "O197": [-2.18, 1.77, 2.87], "O243": [-2.63, -2.69, 1.57], "H141": [1.22, 2.5, 3.16], "O256": [0.6, -3.21, -2.27], "Si155": [-1.15, 4.16, -2.12], "Si115": [-0.58, -3.74, -3.36], "Si120": [3.34, -2.61, -3.79], "Si107": [2.43, -0.68, -4.71], "Si105": [-1.18, -1.99, -4.8]}}, "run_times": ["r²SCAN relaxation in our DFT code (257 atoms): 65 s on 16 vCPUs (AMD EPYC).", "r²SCAN single point with a search for lower states in our DFT code, 5 runs (256 to 258 atoms): 112 to 292 s each on 16 vCPUs (AMD EPYC, Intel Xeon).", "sketches of the reaction's routes from a model of springs: 4 s on 2 vCPUs (AMD EPYC).", "searches for saddles and their ends with a learned potential, and not DFT (258 atoms): 19 s on one shared H100.", "r²SCAN single point in our DFT code, 2 runs (258 atoms): 62 to 87 s each on 16 vCPUs (Intel Xeon).", "r²SCAN relaxation of a reaction's end in our DFT code, 5 runs (256 to 258 atoms): 150 to 229 s each on 16 vCPUs (AMD EPYC, Intel Xeon).", "search of the reaction's routes with the learned potential PET-MAD (258 atoms): 712 s on 16 vCPUs (AMD EPYC).", "r²SCAN elastic band in our DFT code (258 atoms): 1,478 s on 16 vCPUs (Intel Xeon).", "HSE06 relaxation in our DFT code (257 atoms): 22 s on one H200.", "HSE06 single point with a search for lower states in our DFT code, 4 runs (257 to 258 atoms): 31 to 37 s each on one H200.", "HSE06 relaxation of a reaction's end in our DFT code, 2 runs (258 atoms): 13 to 15 s each on one H200.", "HSE06 elastic band in our DFT code (258 atoms): 108 s on one H200.", "HSE06 relaxation of a reaction's end in our DFT code (256 atoms): 26 s on one H100.", "HSE06 single point with a search for lower states in our DFT code (256 atoms): 44 s on one H100.", "HISS single point with a search for lower states in our DFT code, 4 runs (257 to 258 atoms): 45 to 57 s each on one H200.", "HISS single point with a search for lower states in our DFT code (256 atoms): 62 s on one H100.", "r²SCAN displacements of hydrogen in our DFT code, 3 runs (258 atoms): 227 to 439 s each on 16 vCPUs (AMD EPYC)."]}